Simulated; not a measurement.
{"series": "one dangling bond's passivants (at H110, a dangling bond on In, backed by two P and one O) in a stack of HfO₂ on In-terminated InP(001), by the passivant", "what_changes": "the passivant", "about": "These values are gathered from the members' own records, and the series may have further members that aren't given here. A pair of members is compared in the methods that have both. The methods disagree on it if two put it in opposite orders, each by more than any stated margin, and it's otherwise too close to tell if one is within that margin. Signs are counted likewise. A percentage is null where the mean size is within the margin. Agreement between methods doesn't show that they're right.", "quantities": [{"quantity": "the binding energy against the free atoms or radicals, in eV, with the Fermi level at mid-gap in InP", "methods_and_checks": ["Plane-wave PAW DFT, with waves that fade out about a cutoff of 510 eV and end at 561, the one k-point (¼, ¼, ¼) and 0.01 eV of Gaussian smearing. The meta-GGA r²SCAN and the screened hybrid HSE06 each relaxed all the atoms, at a fixed lattice. The learned potential PET-MAD proposed the forms. Each defect is in its lowest held charge, and a group such as OH is whole unless a note says otherwise. A layer's band edges are calculated apart, in the same functional on a k-mesh, and lined up by the potential at its inner atoms. They are the bulk material's, and lack a thin layer's confinement, though a monolayer's are those of the lone sheet. A crystal's have r²SCAN's shift from spin–orbit coupling, which nothing else has, and a glass's lie in the tails of its bands. Against 10 measured activation energies of H₂'s reaction with dangling bonds and of the H's loss, with zero-point terms, HSE06 was 0.35 eV off on average (16% of their size). That missed our marks, but beat predicting no change between like cases. The others' mean misses were: HISS 0.36 eV (17%), r²SCAN 0.39 eV (18%). At the Si and Ge of a channel, its barriers counted from H₂ in the gas were on average 0.33 eV too low (21%), and its energies to free an H atom 0.48 eV too high (18%). Some of the measured barriers count from H₂ dissolved in the oxide, which could move that first error by 0.1 eV (6%) either way. Those are all in Si, SiGe, SiC or SiO₂, and no other material's, passivant's or step's energy was checked. r²SCAN's anharmonic X–H stretches were on average 2.6% from 12 measured ones, some of them on free surfaces. That failed our check, as it did no better between like cases than predicting no change. Against 10 measured levels of dangling bonds at Si and SiC under SiO₂, HSE06 was 0.58 eV off on average (28% of the gap). That failed our check, as it did no better between like cases than predicting no change. On Si its +1/0 levels were on average 0.31 eV too low (28%), and its 0/−1 levels 0.13 eV too high (12%). On SiC those of a C adatom over a second-layer C, which may not be the measured centre, were 2.01 eV too high (62%). Against 46 measured levels of main-group defects in bulk crystals, placed in the middle of such stacks' channels, HSE06 gave a value for 43, and was 0.13 eV off on average (7% of the gap). That missed our marks, but beat predicting no change between like cases. Against 24 measured levels of transition metals placed likewise, HSE06 was 0.18 eV off on average (13% of the gap). That passed our check. Against 9 measured levels in insulators, which are less surely assigned, HSE06 gave a value for 7, and was 0.54 eV off on average (8% of the insulator's calculated gap), mostly too low. That missed our marks, but beat predicting no change between like cases. Against 36 measured valence offsets at insulators, HSE06 was 0.73 eV off on average (36% of their size), mostly too low. That missed our marks, but beat predicting no change between like cases. HSE06's isotropic hyperfine couplings were a median of 22% from 9 measured ones. That missed our marks, but beat predicting no change between like cases. For HfO₂ on In-terminated InP(001), the HSE06 barrier for holes from InP into amorphous HfO₂, as a mean over its interfaces, is 0.15 eV (8%) under one laboratory's measurement. For HfO₂ on In-terminated InP(001), the HSE06 barrier for electrons from the valence edge of InP into amorphous HfO₂, as a mean over its interfaces, is 0.01 eV (0%) over one laboratory's measurement. "], "members": [{"member": "Cl", "note": "At mid-gap HSE06 has the charge +1 when bare, and 0 with the passivant. The stack was built round an H atom at this site, so a larger passivant may have less room than one that was there as the insulator grew. In HSE06 the passivant isn't only a cap, as it also bonds to other atoms: in charge +2, In7 and Hf144; in charge 0, Hf144. Such a charge's energies aren't those of one bond. ", "HSE06": 2.25, "HISS": 2.31, "r²SCAN": 2.7}, {"member": "F", "note": "At mid-gap HSE06 has the charge +1 when bare, and +2 with the passivant. The stack was built round an H atom at this site, so a larger passivant may have less room than one that was there as the insulator grew. In HSE06 the passivant isn't only a cap, as it also bonds to other atoms: in charge +1, Hf144. Such a charge's energies aren't those of one bond. In HSE06's charge +2 the passivant has left the defect's own atoms, and bonds to In7 and Hf144. With the passivant: In HSE06's charge +2 every held start rebonded, so that the defect left the site at which it was made, or spread into the glass. A level to a charge that stayed includes that rearrangement, which needn't be undone when the carrier returns.", "HSE06": 3.99, "HISS": 4.08, "r²SCAN": 4.15}, {"member": "H", "note": "At mid-gap HSE06 has the charge +1 when bare, and 0 with the passivant. At the valence edge the capped site is only metastable, as HSE06 puts it 1.63 eV over the bare defect and a separate proton. The energies given are the capped site's, and no form with the H as a proton beside the bare defect is counted. ", "HSE06": 1.18, "HISS": 1.21, "r²SCAN": 1.42}, {"member": "OH", "note": "At mid-gap HSE06 has the charge +1 when bare, and 0 with the passivant. The stack was built round an H atom at this site, so a larger passivant may have less room than one that was there as the insulator grew. In HSE06 the passivant isn't only a cap, as it also bonds to other atoms: in charge 0, Hf144. Such a charge's energies aren't those of one bond. ", "HSE06": 2.38, "HISS": 2.44, "r²SCAN": 2.83}], "agreement": {"margin": 0.05, "all methods": {"on_each_member's_sign": {"agree": 4, "disagree": 0}, "on_each_pair's_order": {"agree": 6, "disagree": 0}}, "HISS against HSE06": {"on_each_member's_sign": {"agree": 4, "disagree": 0}, "on_each_pair's_order": {"agree": 6, "disagree": 0}, "mean_difference": 0.06, "mean_absolute_difference_as_percent_of_the_mean_size": 2.4, "mean_absolute_difference_in_changes_between_members_as_percent_of_their_mean_size": 2.1}, "r²SCAN against HSE06": {"on_each_member's_sign": {"agree": 4, "disagree": 0}, "on_each_pair's_order": {"agree": 6, "disagree": 0}, "mean_difference": 0.325, "mean_absolute_difference_as_percent_of_the_mean_size": 13.3, "mean_absolute_difference_in_changes_between_members_as_percent_of_their_mean_size": 12.6}}}, {"quantity": "the energy that passivation takes up, in eV, with atoms exchanged with their elements and the Fermi level at mid-gap in InP", "methods_and_checks": ["Plane-wave PAW DFT, with waves that fade out about a cutoff of 510 eV and end at 561, the one k-point (¼, ¼, ¼) and 0.01 eV of Gaussian smearing. The meta-GGA r²SCAN and the screened hybrid HSE06 each relaxed all the atoms, at a fixed lattice. The learned potential PET-MAD proposed the forms. Each defect is in its lowest held charge, and a group such as OH is whole unless a note says otherwise. A layer's band edges are calculated apart, in the same functional on a k-mesh, and lined up by the potential at its inner atoms. They are the bulk material's, and lack a thin layer's confinement, though a monolayer's are those of the lone sheet. A crystal's have r²SCAN's shift from spin–orbit coupling, which nothing else has, and a glass's lie in the tails of its bands. Against 10 measured activation energies of H₂'s reaction with dangling bonds and of the H's loss, with zero-point terms, HSE06 was 0.35 eV off on average (16% of their size). That missed our marks, but beat predicting no change between like cases. The others' mean misses were: HISS 0.36 eV (17%), r²SCAN 0.39 eV (18%). At the Si and Ge of a channel, its barriers counted from H₂ in the gas were on average 0.33 eV too low (21%), and its energies to free an H atom 0.48 eV too high (18%). Some of the measured barriers count from H₂ dissolved in the oxide, which could move that first error by 0.1 eV (6%) either way. Those are all in Si, SiGe, SiC or SiO₂, and no other material's, passivant's or step's energy was checked. r²SCAN's anharmonic X–H stretches were on average 2.6% from 12 measured ones, some of them on free surfaces. That failed our check, as it did no better between like cases than predicting no change. Against 10 measured levels of dangling bonds at Si and SiC under SiO₂, HSE06 was 0.58 eV off on average (28% of the gap). That failed our check, as it did no better between like cases than predicting no change. On Si its +1/0 levels were on average 0.31 eV too low (28%), and its 0/−1 levels 0.13 eV too high (12%). On SiC those of a C adatom over a second-layer C, which may not be the measured centre, were 2.01 eV too high (62%). Against 46 measured levels of main-group defects in bulk crystals, placed in the middle of such stacks' channels, HSE06 gave a value for 43, and was 0.13 eV off on average (7% of the gap). That missed our marks, but beat predicting no change between like cases. Against 24 measured levels of transition metals placed likewise, HSE06 was 0.18 eV off on average (13% of the gap). That passed our check. Against 9 measured levels in insulators, which are less surely assigned, HSE06 gave a value for 7, and was 0.54 eV off on average (8% of the insulator's calculated gap), mostly too low. That missed our marks, but beat predicting no change between like cases. Against 36 measured valence offsets at insulators, HSE06 was 0.73 eV off on average (36% of their size), mostly too low. That missed our marks, but beat predicting no change between like cases. HSE06's isotropic hyperfine couplings were a median of 22% from 9 measured ones. That missed our marks, but beat predicting no change between like cases. For HfO₂ on In-terminated InP(001), the HSE06 barrier for holes from InP into amorphous HfO₂, as a mean over its interfaces, is 0.15 eV (8%) under one laboratory's measurement. For HfO₂ on In-terminated InP(001), the HSE06 barrier for electrons from the valence edge of InP into amorphous HfO₂, as a mean over its interfaces, is 0.01 eV (0%) over one laboratory's measurement. "], "members": [{"member": "Cl", "note": "At mid-gap HSE06 has the charge +1 when bare, and 0 with the passivant. The stack was built round an H atom at this site, so a larger passivant may have less room than one that was there as the insulator grew. In HSE06 the passivant isn't only a cap, as it also bonds to other atoms: in charge +2, In7 and Hf144; in charge 0, Hf144. Such a charge's energies aren't those of one bond. ", "HSE06": -0.95, "HISS": -1.11, "r²SCAN": -1.41}, {"member": "F", "note": "At mid-gap HSE06 has the charge +1 when bare, and +2 with the passivant. The stack was built round an H atom at this site, so a larger passivant may have less room than one that was there as the insulator grew. In HSE06 the passivant isn't only a cap, as it also bonds to other atoms: in charge +1, Hf144. Such a charge's energies aren't those of one bond. In HSE06's charge +2 the passivant has left the defect's own atoms, and bonds to In7 and Hf144. With the passivant: In HSE06's charge +2 every held start rebonded, so that the defect left the site at which it was made, or spread into the glass. A level to a charge that stayed includes that rearrangement, which needn't be undone when the carrier returns.", "HSE06": -3.21, "HISS": -3.43, "r²SCAN": -3.3}, {"member": "H", "note": "At mid-gap HSE06 has the charge +1 when bare, and 0 with the passivant. At the valence edge the capped site is only metastable, as HSE06 puts it 1.63 eV over the bare defect and a separate proton. The energies given are the capped site's, and no form with the H as a proton beside the bare defect is counted. ", "HSE06": 1.09, "HISS": 1.05, "r²SCAN": 0.92}, {"member": "OH", "note": "At mid-gap HSE06 has the charge +1 when bare, and 0 with the passivant. The stack was built round an H atom at this site, so a larger passivant may have less room than one that was there as the insulator grew. In HSE06 the passivant isn't only a cap, as it also bonds to other atoms: in charge 0, Hf144. Such a charge's energies aren't those of one bond. ", "HSE06": -1.99, "HISS": -2.21, "r²SCAN": -2.38}, {"member": "Si in place of the In", "note": "At mid-gap HSE06 has the charge +1 when bare, and +2 with the passivant. ", "HSE06": -1.1, "HISS": -0.94, "r²SCAN": -0.83}], "agreement": {"margin": 0.05, "all methods": {"on_each_member's_sign": {"agree": 5, "disagree": 0}, "on_each_pair's_order": {"agree": 9, "disagree": 1}}, "HISS against HSE06": {"on_each_member's_sign": {"agree": 5, "disagree": 0}, "on_each_pair's_order": {"agree": 9, "disagree": 1}, "mean_difference": -0.096, "mean_absolute_difference_as_percent_of_the_mean_size": 9.6, "mean_absolute_difference_in_changes_between_members_as_percent_of_their_mean_size": 9.8}, "r²SCAN against HSE06": {"on_each_member's_sign": {"agree": 5, "disagree": 0}, "on_each_pair's_order": {"agree": 9, "disagree": 1}, "mean_difference": -0.168, "mean_absolute_difference_as_percent_of_the_mean_size": 16.5, "mean_absolute_difference_in_changes_between_members_as_percent_of_their_mean_size": 18.3}}}, {"quantity": "the level +2/0 with the passivant, in eV over the valence edge of InP", "methods_and_checks": ["Plane-wave PAW DFT, with waves that fade out about a cutoff of 510 eV and end at 561, the one k-point (¼, ¼, ¼) and 0.01 eV of Gaussian smearing. The meta-GGA r²SCAN and the screened hybrid HSE06 each relaxed all the atoms, at a fixed lattice. The learned potential PET-MAD proposed the forms. Each defect is in its lowest held charge, and a group such as OH is whole unless a note says otherwise. A layer's band edges are calculated apart, in the same functional on a k-mesh, and lined up by the potential at its inner atoms. They are the bulk material's, and lack a thin layer's confinement, though a monolayer's are those of the lone sheet. A crystal's have r²SCAN's shift from spin–orbit coupling, which nothing else has, and a glass's lie in the tails of its bands. Against 10 measured activation energies of H₂'s reaction with dangling bonds and of the H's loss, with zero-point terms, HSE06 was 0.35 eV off on average (16% of their size). That missed our marks, but beat predicting no change between like cases. The others' mean misses were: HISS 0.36 eV (17%), r²SCAN 0.39 eV (18%). At the Si and Ge of a channel, its barriers counted from H₂ in the gas were on average 0.33 eV too low (21%), and its energies to free an H atom 0.48 eV too high (18%). Some of the measured barriers count from H₂ dissolved in the oxide, which could move that first error by 0.1 eV (6%) either way. Those are all in Si, SiGe, SiC or SiO₂, and no other material's, passivant's or step's energy was checked. r²SCAN's anharmonic X–H stretches were on average 2.6% from 12 measured ones, some of them on free surfaces. That failed our check, as it did no better between like cases than predicting no change. Against 10 measured levels of dangling bonds at Si and SiC under SiO₂, HSE06 was 0.58 eV off on average (28% of the gap). That failed our check, as it did no better between like cases than predicting no change. On Si its +1/0 levels were on average 0.31 eV too low (28%), and its 0/−1 levels 0.13 eV too high (12%). On SiC those of a C adatom over a second-layer C, which may not be the measured centre, were 2.01 eV too high (62%). Against 46 measured levels of main-group defects in bulk crystals, placed in the middle of such stacks' channels, HSE06 gave a value for 43, and was 0.13 eV off on average (7% of the gap). That missed our marks, but beat predicting no change between like cases. Against 24 measured levels of transition metals placed likewise, HSE06 was 0.18 eV off on average (13% of the gap). That passed our check. Against 9 measured levels in insulators, which are less surely assigned, HSE06 gave a value for 7, and was 0.54 eV off on average (8% of the insulator's calculated gap), mostly too low. That missed our marks, but beat predicting no change between like cases. Against 36 measured valence offsets at insulators, HSE06 was 0.73 eV off on average (36% of their size), mostly too low. That missed our marks, but beat predicting no change between like cases. HSE06's isotropic hyperfine couplings were a median of 22% from 9 measured ones. That missed our marks, but beat predicting no change between like cases. For HfO₂ on In-terminated InP(001), the HSE06 barrier for holes from InP into amorphous HfO₂, as a mean over its interfaces, is 0.15 eV (8%) under one laboratory's measurement. For HfO₂ on In-terminated InP(001), the HSE06 barrier for electrons from the valence edge of InP into amorphous HfO₂, as a mean over its interfaces, is 0.01 eV (0%) over one laboratory's measurement. "], "members": [{"member": "Cl", "note": "The stack was built round an H atom at this site, so a larger passivant may have less room than one that was there as the insulator grew. In HSE06 the passivant isn't only a cap, as it also bonds to other atoms: in charge +2, In7 and Hf144; in charge 0, Hf144. Such a charge's energies aren't those of one bond. ", "HSE06": 0.49, "HISS": 0.64, "TASK": 0.26, "r²SCAN": 0.15}, {"member": "F", "note": "The stack was built round an H atom at this site, so a larger passivant may have less room than one that was there as the insulator grew. In HSE06 the passivant isn't only a cap, as it also bonds to other atoms: in charge +1, Hf144. Such a charge's energies aren't those of one bond. In HSE06's charge +2 the passivant has left the defect's own atoms, and bonds to In7 and Hf144. With the passivant: In HSE06's charge +2 every held start rebonded, so that the defect left the site at which it was made, or spread into the glass. A level to a charge that stayed includes that rearrangement, which needn't be undone when the carrier returns.", "HSE06": 0.81, "HISS": 1.0, "TASK": 0.5, "r²SCAN": 0.3}, {"member": "Si in place of the In", "HSE06": 1.65, "HISS": 1.92, "TASK": 1.59, "r²SCAN": 1.35}], "agreement": {"margin": 0.05, "HISS against HSE06": {"on_each_member's_sign": {"agree": 3, "disagree": 0}, "on_each_pair's_order": {"agree": 3, "disagree": 0}, "mean_difference": 0.203, "mean_absolute_difference_as_percent_of_the_mean_size": 20.7, "mean_absolute_difference_in_changes_between_members_as_percent_of_their_mean_size": 10.3}, "TASK against HSE06": {"on_each_member's_sign": {"agree": 3, "disagree": 0}, "on_each_pair's_order": {"agree": 3, "disagree": 0}, "mean_difference": -0.2, "mean_absolute_difference_as_percent_of_the_mean_size": 20.3, "mean_absolute_difference_in_changes_between_members_as_percent_of_their_mean_size": 21.6}, "r²SCAN against HSE06": {"on_each_member's_sign": {"agree": 3, "disagree": 0}, "on_each_pair's_order": {"agree": 3, "disagree": 0}, "mean_difference": -0.383, "mean_absolute_difference_as_percent_of_the_mean_size": 39.0, "mean_absolute_difference_in_changes_between_members_as_percent_of_their_mean_size": 18.1}}}]}